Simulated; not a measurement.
{"formula": "LaGaIrO6", "space_group": "P-31c", "property": "Mössbauer parameters", "of": {"nucleus": "193Ir"}, "method": {"name": "r²SCAN", "program": "dft", "known_error": "These runs use the DFT code's usual PAW data, as the ground state did."}, "notes": ["The hyperfine field rests on the calculated magnetic order, leaves out its orbital and dipolar parts, which can be as large, and isn't given as a value. It has hardly been tested at this nucleus, and may be several times off.", "Spin–orbit coupling is left out, which can move the gradients at and beside Ir. In our tests it moved some heavy elements' by next to nothing, and Bi's in Bi₂Se₃ by over half.", "The gradients are those of the magnetic state, whose order, uneven filling of the orbitals or slight distortion can give a site a gradient or an asymmetry that the structure's symmetry forbids.", "The gradient at Ir depends on how its open d shell is filled, which spin–orbit coupling, left out here, can change. In our tests on four salts of Fe with nearly degenerate d orbitals, the splittings were mostly 1.6 to 3 times too large.", "The remaining notes are on the crystal's structure and ground state.", "The magnetic orders were compared without spin–orbit coupling, which is strong on Ir, and can change which is lowest.", "r²SCAN can choose the wrong magnetic order, or give one to a crystal that really has none."], "caution": "The crystal's structure or ground state is in some doubt; see the notes after the results.", "values": {"sites": {"Ir": {"isomer_shift_mm_per_s": 0.89, "quadrupole_splitting_mm_per_s": 0.46, "Vzz_1e21_V_per_m2": 2.89, "asymmetry": 0.38, "Vzz_axis": "at 50° to its shortest bond (to O)", "contact_hyperfine_field_T": null}}}, "structure": {"cell": {"a": 5.153, "c": 10.382}, "sites": [["La", "2b", 0, 0, 0], ["Ga", "2c", "1/3", "2/3", 0.25], ["Ir", "2d", "2/3", "1/3", 0.25], ["O", "12i", 0.0078, 0.3747, 0.6465]], "relaxed_in": "r²SCAN", "starting_structure": "a calculated one from the Alexandria database"}, "ground_state": {"method": "r²SCAN", "program": "dft", "energy_above_hull_meV_per_atom": 11, "magnetic_order": "antiferromagnetic", "kind_of_order_is_decided_in_this_method": null}, "notes_on_the_results": {"notes": ["The parameters are for atoms at rest. Velocities are for the γ ray of 73 keV. The splitting has the sign of eQVzz, for the ground level's tabulated quadrupole moment Q of +751 mb (Stone, IAEA, INDC(NDS)-0833, 2021).", "At Ir the calculation gives a contact hyperfine field of size 86.9 T.", "By Löwdin's projections in the DFT code, Ir's d orbitals hold 6.53 electrons, and dxy + dx²−y² − (dxz + dyz)/2 − dz² is −0.01, with z along the axis of Vzz. These counts move charge from anions to cations, so they compare only between sites with like neighbours, and to about 0.03 electron. A positive imbalance makes Vzz more positive, but uneven p orbitals, which aren't counted, often outweigh it.", "The isomer shift is against Ir metal, from the density at the nucleus by a straight line that is fitted to the measured shifts of 7 sites. So few sites make the known error itself unsure, and five of them are complex ions, which we calculated in salts of our own choice.", "The remaining notes are on the crystal's structure and ground state.", "The magnetic order is undecided, since the states that were compared may fill their orbitals differently.", "Without a U, the gap in r²SCAN of a compound with moments on an open d shell can be several times too narrow.", "We don't give a verdict on whether the magnetic order is decided, which is in doubt."]}, "run_times": {"this_property": ["r²SCAN single point with electric field gradients (36 atoms, 90 k-points, spin-polarised): 98 s on 16 vCPUs (Intel Xeon).", "r²SCAN single point (36 atoms, 90 k-points, spin-polarised): 45 s on 16 vCPUs (AMD EPYC).", "Together these used 38 vCPU-minutes."]}}